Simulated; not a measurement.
{"formula": "BaB2O4", "space_group": "Pbcn", "property": "relaxed structure and formation energy", "method": {"name": "r²SCAN", "program": "dft", "known_error": "On oxides and halides in our tests, it missed measured formation enthalpies by 0.07 eV per atom and volumes by 1% on average. Its competing phases and elements may have used any of our builds. Put on one zero, their energies agreed within 0.13 meV per atom in nine of ten, but about one magnetic run in fifty ended in another state."}, "notes": ["A learned potential took the relaxation's first steps, and DFT finished it. No distortion of lower symmetry was looked for, except any that an order of spins or orbitals brings, so the crystal may be unstable against one.", "The hull is built from a list of measured and predicted phases of these elements, in the same method. Most of those were relaxed by a learned potential and then loosely by DFT, which in a few left the potential's cell as it was.", "A label such as O1 counts that element's sites, in the structure's order.", "The formation energy is relative to bcc Ba, α-rhombohedral B and O₂ molecules.", "The gap in r²SCAN is typically 20 to 30% too narrow, by our tests."], "structure": {"cell": {"a": 12.502, "b": 4.415, "c": 7.155}, "sites": [["Ba", "4c", 0, 0.24, 0.25], ["B", "8d", 0.1964, 0.3296, 0.6181], ["O", "8d", 0.0962, 0.2404, 0.5898], ["O", "8d", 0.2143, 0.3559, 0.1369]], "relaxed_in": "r²SCAN", "before_relaxation": {"source": "a guess, made by putting other elements into another crystal's structure, and relaxing or resizing it with learned potentials", "space_group": "Pbcn", "cell": {"a": 12.567, "b": 4.4, "c": 7.104}, "sites": [["Ba", "4c", 0, 0.2443, 0.25], ["B", "8d", 0.1966, 0.3258, 0.6196], ["O", "8d", 0.097, 0.2356, 0.5915], ["O", "8d", 0.2143, 0.3591, 0.1382]]}}, "values": {"formation_energy_eV_per_atom": -2.885, "energy_above_hull_meV_per_atom": 18, "cohesive_energy_eV_per_atom": 6.57, "band_gap_eV": 5.26, "gap_is_direct": false, "least_direct_gap_eV": 5.32, "density_g_per_cm3": 3.75, "volume_Å3_per_atom": 14.1, "magnetic_order": "none", "dimensions_of_bonding": 3, "is_polar": false, "nearest_neighbours_Å": {"B–O": 1.33, "Ba–O": 2.69}, "neighbours": {"Ba": "8 O at 2.69 to 2.85 Å", "B": "3 O (1 at 1.33, 1 at 1.39 and 1 at 1.41 Å)", "O1": "1 B at 1.33 Å and 3 Ba (1 at 2.69, 1 at 2.71 and 1 at 2.83 Å)", "O2": "2 B at 1.39 and 1.41 Å (134° apart) and 1 Ba at 2.85 Å"}, "lowest_mixture_of_other_formulas": [{"formula": "BaB4O7", "space_group": "Pnma", "share_of_atoms": 0.571, "formation_energy_eV_per_atom": -2.807, "structure_is_from": "the Materials Project"}, {"formula": "Ba2B2O5", "space_group": "P2_1/c", "share_of_atoms": 0.429, "formation_energy_eV_per_atom": -2.974, "structure_is_from": "the Materials Project"}], "energy_above_that_mixture_meV_per_atom": -6}, "measured": ["Measured on BaB2O4 (β, R3c): band gap 6.43 eV (single crystal, 298 K, direct).", "Measured on BaB2O4 (β, R3c): band gap 6.2 eV (single crystal, 298 K, direct).", "Measured on BaB2O4 (R3c): density 3.751 g/cm³ (single crystal, X-ray density, X-ray diffraction).", "Measured on BaB2O4 (β, R3c): density 3.849 g/cm³.", "Measured on BaB2O4 (R3c): volume 13.85 Å³/atom (173 K, diffraction).", "Measured on BaB2O4 (R3c): volume 13.72 Å³/atom (298 K, diffraction).", "Measured on BaB2O4 (R3c): volume 13.70 Å³/atom (153 K, diffraction)."], "notes_on_the_results": {"notes": ["Through its 8 O, Ba shares edges with 6 Ba and 2 B, and corners with 6 B. Through its 3 O, B shares an edge with 1 Ba, and corners with 3 Ba and 2 B (B–O–B 134°).", "The crystal lies 18 meV per atom above another structure of this formula, one from our own calculations in space group P2_1/c. That structure has a formation energy of −2.903 eV per atom and 12.0 Å³ per atom, and is listed with 28 atoms in its primitive cell. On its own mesh of k-points, that structure's gap is 6.1 eV in r²SCAN.", "Another structure of this formula, a measured one (COD 2015570) in space group R3c, lies 9 meV per atom below the crystal.", "The relaxed crystal is itself among the listed phases, one built by analogy with a form of SrB₂O₄.", "No moments survive from a start with parallel spins.", "The band gap is indirect, from the zone-boundary point k = (0, 0.5, 0) to Γ. The least direct gap lies at Γ. Here k is in the reciprocal axes of the conventional cell."]}, "run_times": {"relaxation_and_ground_state": ["The learned potential PET-MAD, first guess at the structure, which DFT may not use (28 atoms): 17 s on 4 vCPUs (AMD EPYC).", "r²SCAN single point (28 atoms, 30 k-points, spin-polarised): 25 s on 4 vCPUs (AMD EPYC).", "r²SCAN single point (28 atoms, 96 k-points): 11 s on 16 vCPUs (AMD EPYC).", "r²SCAN relaxation (28 atoms, 30 k-points, 6 steps): 11 s on 16 vCPUs (AMD EPYC).", "r²SCAN single point with band energies (28 atoms, 30 k-points, bands at 66 k-points): 16 s on 16 vCPUs (AMD EPYC).", "r²SCAN single point with band energies, 4 runs (28 atoms, 30 k-points): from 16 s (bands at 8 k-points) to 17 s (bands at 6 k-points) on 4 vCPUs (AMD EPYC), summing to 67 s.", "Together these used 17 vCPU-minutes."]}}